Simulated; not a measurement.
{"formula": "SrZrTeO6", "space_group": "P312", "property": "band gap under pressure", "method": {"name": "r²SCAN, from cells of slightly less and more volume with the shape and atoms relaxed, at 0 K", "program": "dft", "known_error": "In our tests of r²SCAN on nine mostly stiff crystals without moments, the gap's dE/d ln V was on average 1.0 eV from the measured one and its dE/dP 7 meV per GPa, though a soft crystal's error per GPa can be many times that."}, "notes": ["The slopes leave out spin–orbit coupling, which can change them.", "The remaining notes are on the crystal's structure and ground state.", "The gap in r²SCAN is typically 20 to 30% too narrow, by our tests."], "values": {"gap_slope_with_pressure_meV_per_GPa": 25.7, "gap_slope_with_log_volume_eV": -2.13, "least_direct_gap_slope_with_log_volume_eV": -1.42, "hydrostatic_bulk_modulus_GPa": 83.0}, "structure": {"cell": {"a": 5.414, "c": 5.272}, "sites": [["Sr", "1a", 0, 0, 0], ["Zr", "1d", "1/3", "2/3", 0.5], ["Te", "1f", "2/3", "1/3", 0.5], ["O", "6l", 0.3885, 0.0238, 0.7062]], "relaxed_in": "r²SCAN", "starting_structure": "a calculated one, made by putting other elements into a structure from the Materials Project or the Crystallography Open Database and relaxing it with the learned potential PET-OMat"}, "ground_state": {"method": "r²SCAN", "program": "dft", "energy_above_hull_meV_per_atom": 25, "band_gap_eV": 3.43, "band_gap_with_spin_orbit_eV": 3.43, "magnetic_order": "none"}, "notes_on_the_results": {"notes": ["With 2% less and more volume (steps of 0.02 in ln V), and the shape and atoms relaxed, the pressure changes by +1.75 and −1.57 GPa, which is a bulk modulus of 83.0 GPa. Each 1% of volume changes a by 0.14% and c by 0.73%.", "The r²SCAN gap changes by +43 meV when squeezed and by −42 meV when stretched, so dE/d ln V is −2.13 eV and dE/dP is 25.7 meV per GPa.", "The least direct gap changes by +28 meV when squeezed and by −29 meV when stretched, so its dE/d ln V is −1.42 eV and its dE/dP is 17.1 meV per GPa."]}, "run_times": {"this_property": ["r²SCAN relaxation in a fixed cell, 5 runs (9 atoms, 7×7×7 k-mesh): from 6 s (1 step) to 11 s (4 steps) on 16 vCPUs (AMD EPYC), summing to 41 s.", "r²SCAN single point with band energies, 3 runs (9 atoms, 81 k-points, bands at 39 k-points): 12 to 13 s each on 4 vCPUs (AMD EPYC), summing to 38 s.", "Together these used 13 vCPU-minutes."]}}